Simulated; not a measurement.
{"formula": "Pb3Ga3Ge2SbO14", "space_group": "P321", "property": "infrared spectrum", "method": {"name": "r²SCAN, from the harmonic vibrations at Γ and the Born charges", "program": "dft", "known_error": "In our tests of r²SCAN on 200 measured infrared and Raman lines of 41 crystals, half of the frequencies were within 1.6% and nine in ten within 7%, soft ones worst, but no intensity was compared with a measurement."}, "notes": ["By symmetry, the optical modes are 10A1, seen in Raman spectra alone; 12A2, seen in infrared spectra alone; and 22E, seen in both Raman and infrared spectra.", "Only a few kinds of bond are examined in naming a mode's motion, so it may also stretch others.", "The lines are at their harmonic, transverse frequencies. Stability away from Γ wasn't calculated. Intensities are areas, averaged over directions and for a mole of the formula as it's written. A relative one has the largest as 100, and is null where symmetry forbids the line. Brackets give the direction of the field that is absorbed. Only the main shares of the kinetic energy are given.", "The values leave out spin–orbit coupling.", "The remaining notes are on the crystal's structure and ground state.", "The gap in r²SCAN is typically 20 to 30% too narrow, by our tests.", "With spin–orbit coupling a gap in r²SCAN is usually too narrow, so it needn't be nearer the real one than the gap without."], "caution": "Some of these results are doubtful; see the notes after them.", "values": {"infrared_active_lines": 34, "strongest_line_cm-1": 484, "its_intensity_km_per_mol": 1922, "total_intensity_km_per_mol": 15638, "highest_polar_longitudinal_frequency_cm-1": 823, "lines": [{"frequency_cm-1": 12, "symmetry": "E (⊥ c)", "relative_intensity": 22, "raman_active": true, "kinetic_energy": "Pb 78%"}, {"frequency_cm-1": 33, "symmetry": "A2 (∥ c)", "relative_intensity": 3, "raman_active": false, "kinetic_energy": "O 64%, Pb 26%"}, {"frequency_cm-1": 59, "symmetry": "E (⊥ c)", "relative_intensity": 3, "raman_active": true, "kinetic_energy": "Pb 86%"}, {"frequency_cm-1": 68, "symmetry": "A1", "relative_intensity": null, "raman_active": true, "kinetic_energy": "Pb 96%"}, {"frequency_cm-1": 81, "symmetry": "E (⊥ c)", "relative_intensity": 23, "raman_active": true, "kinetic_energy": "Pb 66%"}, {"frequency_cm-1": 87, "symmetry": "A2 (∥ c)", "relative_intensity": 6, "raman_active": false, "kinetic_energy": "Pb 54%, Sb 20%, O 19%"}, {"frequency_cm-1": 93, "symmetry": "A2 (∥ c)", "relative_intensity": 0, "raman_active": false, "kinetic_energy": "Pb 51%, O 18%, Ga 17%"}, {"frequency_cm-1": 102, "symmetry": "E (⊥ c)", "relative_intensity": 1, "raman_active": true, "kinetic_energy": "Ga 38%, O 34%, Ge 23%"}, {"frequency_cm-1": 128, "symmetry": "E (⊥ c)", "relative_intensity": 0, "raman_active": true, "kinetic_energy": "O 48%, Sb 27%"}, {"frequency_cm-1": 144, "symmetry": "E (⊥ c)", "relative_intensity": 27, "raman_active": true, "kinetic_energy": "O 58%, Ge 16%"}, {"frequency_cm-1": 144, "symmetry": "A2 (∥ c)", "relative_intensity": 0, "raman_active": false, "kinetic_energy": "O 65%"}, {"frequency_cm-1": 150, "symmetry": "A1", "relative_intensity": null, "raman_active": true, "kinetic_energy": "Ge 59%, O 38%"}, {"frequency_cm-1": 154, "symmetry": "E (⊥ c)", "relative_intensity": 7, "raman_active": true, "kinetic_energy": "O 62%, Ga 16%"}, {"frequency_cm-1": 170, "symmetry": "A1", "relative_intensity": null, "raman_active": true, "kinetic_energy": "O 71%, Ga 22%"}, {"frequency_cm-1": 184, "symmetry": "A2 (∥ c)", "relative_intensity": 14, "raman_active": false, "kinetic_energy": "Ge 35%, O 35%, Ga 26%"}, {"frequency_cm-1": 210, "symmetry": "A1", "relative_intensity": null, "raman_active": true, "kinetic_energy": "O 55%, Ga 42%"}, {"frequency_cm-1": 214, "symmetry": "E (⊥ c)", "relative_intensity": 47, "raman_active": true, "kinetic_energy": "Ga 53%, O 46%"}, {"frequency_cm-1": 221, "symmetry": "A2 (∥ c)", "relative_intensity": 1, "raman_active": false, "kinetic_energy": "Ga 60%, O 34%"}, {"frequency_cm-1": 228, "symmetry": "E (⊥ c)", "relative_intensity": 11, "raman_active": true, "kinetic_energy": "O 63%, Ga 32%"}, {"frequency_cm-1": 244, "symmetry": "E (⊥ c)", "relative_intensity": 0, "raman_active": true, "kinetic_energy": "O 62%, Ga 25%"}, {"frequency_cm-1": 275, "symmetry": "E (⊥ c)", "relative_intensity": 6, "raman_active": true, "kinetic_energy": "O 79%"}, {"frequency_cm-1": 295, "symmetry": "E (⊥ c)", "relative_intensity": 16, "raman_active": true, "kinetic_energy": "O 68%, Sb 23%"}, {"frequency_cm-1": 309, "symmetry": "E (⊥ c)", "relative_intensity": 62, "raman_active": true, "kinetic_energy": "O 60%, Ge 34%"}, {"frequency_cm-1": 318, "symmetry": "A2 (∥ c)", "relative_intensity": 17, "raman_active": false, "kinetic_energy": "Sb 51%, O 25%, Ga 23%"}, {"frequency_cm-1": 319, "symmetry": "A1", "relative_intensity": null, "raman_active": true, "kinetic_energy": "O 75%, Ga 23%"}, {"frequency_cm-1": 352, "symmetry": "E (⊥ c)", "relative_intensity": 29, "raman_active": true, "kinetic_energy": "O 81%, Ge 16%"}, {"frequency_cm-1": 442, "symmetry": "E (⊥ c)", "relative_intensity": 21, "raman_active": true, "kinetic_energy": "O 83%"}, {"frequency_cm-1": 458, "symmetry": "E (⊥ c)", "relative_intensity": 1, "raman_active": true, "kinetic_energy": "O 75%, Ga 16%"}, {"frequency_cm-1": 484, "symmetry": "E (⊥ c)", "relative_intensity": 12, "raman_active": true, "kinetic_energy": "O 87%"}, {"frequency_cm-1": 484, "symmetry": "A2 (∥ c)", "relative_intensity": 100, "raman_active": false, "kinetic_energy": "O 72%"}, {"frequency_cm-1": 492, "symmetry": "A1", "relative_intensity": null, "raman_active": true, "kinetic_energy": "O 80%"}, {"frequency_cm-1": 510, "symmetry": "A2 (∥ c)", "relative_intensity": 18, "raman_active": false, "kinetic_energy": "O 83%"}, {"frequency_cm-1": 536, "symmetry": "A1", "relative_intensity": null, "raman_active": true, "kinetic_energy": "O 99%"}, {"frequency_cm-1": 541, "symmetry": "E (⊥ c)", "relative_intensity": 67, "raman_active": true, "kinetic_energy": "O 80%"}, {"frequency_cm-1": 636, "symmetry": "E (⊥ c)", "relative_intensity": 91, "raman_active": true, "kinetic_energy": "O 93%"}, {"frequency_cm-1": 658, "symmetry": "A2 (∥ c)", "relative_intensity": 65, "raman_active": false, "kinetic_energy": "O 89%"}, {"frequency_cm-1": 700, "symmetry": "E (⊥ c)", "relative_intensity": 0, "raman_active": true, "kinetic_energy": "O 92%"}, {"frequency_cm-1": 735, "symmetry": "A1", "relative_intensity": null, "raman_active": true, "kinetic_energy": "O 98%"}, {"frequency_cm-1": 746, "symmetry": "E (⊥ c)", "relative_intensity": 77, "raman_active": true, "kinetic_energy": "O 89%", "motion": "stretches Ge–O"}, {"frequency_cm-1": 764, "symmetry": "A2 (∥ c)", "relative_intensity": 48, "raman_active": false, "kinetic_energy": "O 83%, Ge 16%", "motion": "stretches Ge–O"}, {"frequency_cm-1": 776, "symmetry": "A1", "relative_intensity": null, "raman_active": true, "kinetic_energy": "O 86%", "motion": "stretches Ge–O"}, {"frequency_cm-1": 797, "symmetry": "E (⊥ c)", "relative_intensity": 16, "raman_active": true, "kinetic_energy": "O 91%", "motion": "stretches Ge–O"}, {"frequency_cm-1": 823, "symmetry": "A2 (∥ c)", "relative_intensity": 0, "raman_active": false, "kinetic_energy": "O 95%", "motion": "stretches Ge–O"}, {"frequency_cm-1": 838, "symmetry": "A1", "relative_intensity": null, "raman_active": true, "kinetic_energy": "O 95%", "motion": "stretches Ge–O"}]}, "structure": {"cell": {"a": 8.465, "c": 5.126}, "sites": [["Pb", "3e", 0.4207, 0, 0], ["Ga", "3f", 0.7523, 0, 0.5], ["Ge", "2d", "1/3", "2/3", 0.4758], ["Sb", "1a", 0, 0, 0], ["O", "2d", "1/3", "2/3", 0.8114], ["O", "6g", 0.0903, 0.2164, 0.7692], ["O", "6g", 0.1655, 0.7041, 0.3308]], "relaxed_in": "r²SCAN", "starting_structure": "a calculated one from the Materials Cloud three-dimensional crystals database, as copied in the data set Massive Atomic Diversity"}, "ground_state": {"method": "r²SCAN", "program": "dft", "energy_above_hull_meV_per_atom": 0, "magnetic_order": "none"}, "notes_on_the_results": {"notes": ["The second strongest line, at 636 cm⁻¹, is 91% as strong as the strongest, so a small error could make them change places.", "The Born charges, as means over directions and each element's atoms, are 3.35 for Pb, 3.15 for Ga, 3.20 for Ge, 4.49 for Sb and −2.17 for O. A line's dipole needn't follow from the mean Born charges, since their principal values run from −2.75 to −1.39 for O.", "The polar mode at 12 cm⁻¹ is so soft that a small error in the forces would move it far.", "The lowest vibration at Γ, at 12 cm⁻¹, is too near zero to tell whether the crystal would distort."]}, "run_times": {"this_property": ["r²SCAN DFPT Γ-point phonons, permittivity and Born charges with their ground state (23 atoms, 36 k-points, further k-points of its own for the field's response): 69 s on 16 vCPUs (Intel Xeon)."]}}